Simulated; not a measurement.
{"formula": "Y2Pt4CuP3", "space_group": "P-4m2", "property": "orbital make-up of the electronic states", "method": {"name": "r²SCAN, with Löwdin's projections of the states", "program": "our DFT code", "known_error": "In our tests on 61 crystals, our DFT code and VASP agreed within 0.05 eV on a centre and 1 point on a share nine times in ten, but another choice of orbitals often changes a share by 10 to 60% of itself, and typically moves a centre by 0.1 eV, or by 0.3 for an early metal's d and 0.7 for a metal's p."}, "notes": ["Our DFT code projects the states on free atoms' orbitals, made orthogonal by Löwdin's method, and our own script averages over energy, so counts and shares are approximate.", "A shell's centre is the mean energy of the middle 80% of its filled states, over all its element's atoms, and its marks are the means around their 10% and 90% points. Its count includes its share of the bonds, so a formally empty shell has one too.", "Energies are from the Fermi level, and states are counted down to −12 eV, or −17 for Y 4d and P 3p. A shell may have gaps between its marks, so its centre is a mean and needn't be a level. Weight in a distant band can pull a mark far out, and the centre too.", "Densities of states are of both spins, and are converged to about 5%, except beside narrow peaks and in dips. Those at the Fermi level are averaged over about 0.1 eV, so beside a steep edge they take in its tail.", "The rest of the states lies in shells that aren't named, such as most elements' outer s, or in no orbital, as between the atoms. Most metals' empty p shells aren't projected on, so their neighbours' counts and shares take in part of that weight.", "The d shell of Y is wide enough to take in part of the neighbours' states, so its weight in the filled states and at the Fermi level can be too high.", "These states are calculated without spin–orbit coupling, which would split Pt 5d."], "structure": {"cell": {"a": 4.181, "c": 9.663}, "sites": [["Y", "2g", 0, 0.5, 0.2493], ["Pt", "1a", 0, 0, 0], ["Pt", "1b", 0.5, 0.5, 0], ["Pt", "2g", 0, 0.5, 0.6283], ["Cu", "1c", 0.5, 0.5, 0.5], ["P", "1d", 0, 0, 0.5], ["P", "2g", 0, 0.5, 0.8649]], "relaxed_in": "r²SCAN", "starting_structure": "a calculated one from the Alexandria database"}, "values": {"filled_shells": {"Y 4d": {"electrons_per_atom": 2.1, "centre_eV": -3.18, "lower_mark_eV": -8.9, "upper_mark_eV": -0.4}, "Pt 5d": {"electrons_per_atom": 8.8, "centre_eV": -4.32, "lower_mark_eV": -6.6, "upper_mark_eV": -1.6}, "Cu 3d": {"electrons_per_atom": 9.7, "centre_eV": -3.06, "lower_mark_eV": -5.0, "upper_mark_eV": -1.7}, "P 3p": {"electrons_per_atom": 3.7, "centre_eV": -5.27, "lower_mark_eV": -7.7, "upper_mark_eV": -1.1}}, "states_at_the_fermi_level_per_eV_per_atom": 0.44, "mean_states_per_eV_per_atom_in_ranges_from_the_fermi_level": {"−1.5 to 0 eV": 0.48, "−0.3 to 0 eV": 0.55, "0 to 0.3 eV": 0.39, "0 to 1.5 eV": 0.34}, "shares_at_the_fermi_level_percent": {"Pt 5d": 30, "Y 4d": 27, "P 3p": 21, "Cu 3d": 3, "the rest": 19}, "states_at_the_fermi_level_per_eV_per_atom_of_its_element": {"Y 4d": 0.6, "Pt 5d": 0.33, "Cu 3d": 0.15, "P 3p": 0.31}}, "ground_state": {"method": "r²SCAN", "program": "our DFT code", "energy_above_hull_meV_per_atom": 142, "magnetic_order": "none"}, "notes_on_the_results": {"notes": ["Within 1.5 eV of the Fermi level the density of states, per eV and atom and averaged over about 0.1 eV, is highest (0.71) at −0.55 eV. It stays above half of that from −0.72 to +0.28 eV. Within 1.5 eV of the Fermi level it is lowest (0.23) at −1.00 eV."]}, "run_times": {"this_property": ["Our DFT code, r²SCAN single point with density of states (10 atoms, 324 k-points, 1,792-point k-mesh for the density of states): 58 s on 16 vCPUs (Intel Xeon)."]}}